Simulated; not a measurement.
{"formula": "Zn3V2O8", "space_group": "Cmce", "property": "electric field gradients and quadrupole couplings", "method": {"name": "r²SCAN", "program": "dft", "known_error": "In our tests on 74 crystals, 83 quadrupole couplings of various elements lay typically 10% from the measured ones, and within 25% four times in five, though small ones can be far off."}, "notes": ["The gradients are for atoms at rest. Vzz is the tensor's principal value of largest size. A coupling is the size of eQVzz/h, for the isotope's tabulated quadrupole moment Q (Stone, IAEA, INDC(NDS)-0833, 2021). A site's number counts its element's sites in the structure's order.", "The remaining notes are on the crystal's structure and ground state.", "In our tests on thirteen oxides of pentavalent V, the gap in r²SCAN was from 13% narrower than the measured one to 30% wider, and more often wider."], "caution": "Some of these results are doubtful; see the notes after them.", "structure": {"cell": {"a": 6.052, "b": 11.54, "c": 8.243}, "sites": [["Zn", "4a", 0, 0, 0], ["Zn", "8e", 0.25, 0.1361, 0.25], ["V", "8f", 0, 0.1223, 0.6202], ["O", "8f", 0, 0.0005, 0.7547], ["O", "8f", 0, 0.2501, 0.2277], ["O", "16g", 0.2284, 0.1183, 0.5011]], "relaxed_in": "r²SCAN", "starting_structure": "a calculated one from the Materials Project"}, "values": {"sites": {"Zn1": {"Vzz_1e21_V_per_m2": 4.64, "asymmetry": 0.93, "isotope": "67Zn", "quadrupole_coupling_size_MHz": 13.7, "highest_NQR_line_MHz": 3.66}, "Zn2": {"Vzz_1e21_V_per_m2": -0.21, "asymmetry": 0.42, "isotope": "67Zn", "quadrupole_coupling_size_MHz": 0.606, "highest_NQR_line_MHz": 0.176}, "V": {"Vzz_1e21_V_per_m2": 0.97, "asymmetry": 0.86, "Vzz_axis": "at 63° to its shortest bond (to O)", "isotope": "51V", "quadrupole_coupling_size_MHz": 1.22, "highest_NQR_line_MHz": 0.24}, "O1": {"Vzz_1e21_V_per_m2": 3.93, "asymmetry": 0.05, "isotope": "17O", "quadrupole_coupling_size_MHz": 2.43, "highest_NQR_line_MHz": 0.729}, "O2": {"Vzz_1e21_V_per_m2": 3.46, "asymmetry": 0.84, "isotope": "17O", "quadrupole_coupling_size_MHz": 2.14, "highest_NQR_line_MHz": 0.582}, "O3": {"Vzz_1e21_V_per_m2": -3.54, "asymmetry": 0.91, "isotope": "17O", "quadrupole_coupling_size_MHz": 2.19, "highest_NQR_line_MHz": 0.588}}}, "ground_state": {"method": "r²SCAN", "program": "dft", "energy_above_hull_meV_per_atom": 0, "magnetic_order": "none"}, "notes_on_the_results": {"notes": ["By Löwdin's projections, V's d orbitals hold 3.24 electrons, and dxy + dx²−y² − (dxz + dyz)/2 − dz² is +0.07, with z along the axis of Vzz. These counts move charge from anions to cations, so they compare only between sites with like neighbours, and to about 0.03 electron. A positive imbalance makes Vzz more positive, but uneven p orbitals, which aren't counted, often outweigh it.", "Where the asymmetry is near 1, Vzz's sign and axis say little."]}, "run_times": {"this_property": ["r²SCAN single point with electric field gradients (26 atoms, 144 k-points): 13 s on 16 vCPUs (AMD EPYC).", "r²SCAN single point (26 atoms, 144 k-points): 14 s on 16 vCPUs (Intel Xeon).", "Together these used 7.2 vCPU-minutes."]}}